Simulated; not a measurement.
{"series": "on several surfaces: SiMe₂(OMe)₂ binds at X–H and loses OMe as MeOH", "what_changes": "the surface", "about": "These values are gathered from the members' own records, and the series may have further members that aren't given here. A pair of members is compared in the methods that have both. The methods disagree on it if two put it in opposite orders, each by more than any stated margin, and it's otherwise too close to tell if one is within that margin. Signs are counted likewise. A percentage is null where the mean size is within the margin. Agreement between methods doesn't show that they're right.", "quantities": [{"quantity": "the barrier from the lowest earlier minimum on the surface to the saddle, in eV", "methods_and_checks": [{"for": ["Si(100)-(2×1), with one H on each dimer atom"], "about": "Plane-wave PAW DFT on slabs in VASP 6.6.1, with no zero-point terms. A learned potential proposed the structures, r²SCAN+rVV10 converged them, and any other method is a single point on those. This sort of step hasn't been checked against measurements. Where 17 of our saddles' energies from the gas were set against experiments, mostly for small molecules on silicon and metals, r²SCAN+rVV10 was off by 0.38 eV on average (70% of their mean size), and too low in 16. On the same structures the error was 0.30 eV (55%) in rev-vdW-DF2, 0.28 eV (51%) in RPBE. These checks, and any counts of repeated searches, are from calculations in our DFT code, another code. On our DFT code's structures for 81 cases, VASP's barriers and energies differed from that code's by a mean 0.016 eV in r²SCAN+rVV10 (1.4% of their mean size), by 0.009 eV or less in HSE06-D3(BJ) and RPBE (under 1%), and by 0.031 eV in rev-vdW-DF2 (3%). In the 38 quickest of 64 cases that were repeated whole, r²SCAN+rVV10's values differed by a median 0.013 eV (1%). But three of those searches ended with another path or site, and had values up to fourfold, or 1.5 eV, apart. RPBE has no dispersion term, so can put a state that dispersion binds, as it does a large adsorbed molecule, far too high. The methods' agreement is therefore also counted without it. A value “on a cluster” is a hybrid's on the slab, corrected to the named method on a cluster that is cut from it, and so isn't independent of that hybrid's."}, {"for": ["amorphous SiO₂ with 4.1 OH per nm²", "α-cristobalite SiO₂(101) with 4.9 single silanols per nm²", "β-Si₃N₄(0001) with 6.0 NH₂ and 6.0 NH per nm²"], "about": "Plane-wave PAW DFT on slabs in VASP 6.6.1, with no zero-point terms. A learned potential proposed the structures, r²SCAN+rVV10 converged them, and any other method is a single point on those. This sort of step missed our check against measurements. Against 4 measured apparent activation energies, of silanes with silica's OH and of water with Al–CH₃, with zero-point terms added, r²SCAN+rVV10 was off by 0.27 eV on average (31% of their mean size), and too low in 2. On the same structures the error was 0.26 eV (30%) in HSE06-D3(BJ), 0.28 eV (33%) in rev-vdW-DF2, 0.48 eV (56%) in RPBE. Of 5 differences over 0.3 eV between those cases, r²SCAN+rVV10 had the right sign in 3, and was off by 0.45 eV (55%) on average. One reference was measured in supercritical CO₂, and one is our slope through two measured rates. No barrier of a metal precursor, or on a nitride, was checked. As a rough test of energies, one molecule's ligand exchanges in r²SCAN+rVV10 released this share of a whole cycle's measured heat, which includes the film's condensation: 72% for Al₂O₃. These checks, and any counts of repeated searches, are from calculations in our DFT code, another code. On our DFT code's structures for 81 cases, VASP's barriers and energies differed from that code's by a mean 0.016 eV in r²SCAN+rVV10 (1.4% of their mean size), by 0.009 eV or less in HSE06-D3(BJ) and RPBE (under 1%), and by 0.031 eV in rev-vdW-DF2 (3%). In the 38 quickest of 64 cases that were repeated whole, r²SCAN+rVV10's values differed by a median 0.013 eV (1%). But three of those searches ended with another path or site, and had values up to fourfold, or 1.5 eV, apart. RPBE has no dispersion term, so can put a state that dispersion binds, as it does a large adsorbed molecule, far too high. The methods' agreement is therefore also counted without it. A value “on a cluster” is a hybrid's on the slab, corrected to the named method on a cluster that is cut from it, and so isn't independent of that hybrid's."}, {"for": ["hydroxylated α-Al₂O₃(0001), with 15.3 bridging OH per nm²"], "about": "Plane-wave PAW DFT on slabs in VASP 6.6.1, with no zero-point terms. A learned potential proposed the structures, r²SCAN+rVV10 converged them, and any other method is a single point on those. This sort of step missed our check against measurements. Against 4 measured apparent activation energies, of silanes with silica's OH and of water with Al–CH₃, with zero-point terms added, r²SCAN+rVV10 was off by 0.27 eV on average (31% of their mean size), and too low in 2. On the same structures the error was 0.26 eV (30%) in HSE06-D3(BJ), 0.28 eV (33%) in rev-vdW-DF2, 0.48 eV (56%) in RPBE. Of 5 differences over 0.3 eV between those cases, r²SCAN+rVV10 had the right sign in 3, and was off by 0.45 eV (55%) on average. One reference was measured in supercritical CO₂, and one is our slope through two measured rates. No barrier of a metal precursor, or on a nitride, was checked. As a rough test of energies, one molecule's ligand exchanges in r²SCAN+rVV10 released this share of a whole cycle's measured heat, which includes the film's condensation: 72% for Al₂O₃. These checks, and any counts of repeated searches, are from calculations in our DFT code, another code. On our DFT code's structures for 81 cases, VASP's barriers and energies differed from that code's by a mean 0.016 eV in r²SCAN+rVV10 (1.4% of their mean size), by 0.009 eV or less in HSE06-D3(BJ) and RPBE (under 1%), and by 0.031 eV in rev-vdW-DF2 (3%). In the 38 quickest of 64 cases that were repeated whole, r²SCAN+rVV10's values differed by a median 0.013 eV (1%). But three of those searches ended with another path or site, and had values up to fourfold, or 1.5 eV, apart. RPBE has no dispersion term, so can put a state that dispersion binds, as it does a large adsorbed molecule, far too high. The methods' agreement is therefore also counted without it."}], "members": [{"member": "Si(100)-(2×1), with one H on each dimer atom", "r²SCAN+rVV10": 1.89, "CCSD(T) on a cluster": 2.04, "HSE06-D3(BJ)": 1.78, "rev-vdW-DF2": 1.76, "RPBE": 2.18, "ωB97M-V on a cluster": 1.99}, {"member": "amorphous SiO₂ with 4.1 OH per nm²", "note": "It lies at whichever site of one amorphous patch its own search chose, so a difference from another member can be that of their sites.", "r²SCAN+rVV10": 1.5, "CCSD(T) on a cluster": 1.61, "HSE06-D3(BJ)": 1.6, "rev-vdW-DF2": 1.47, "RPBE": 1.27, "ωB97M-V on a cluster": 1.54}, {"member": "hydroxylated α-Al₂O₃(0001), with 15.3 bridging OH per nm²", "note": "Its own record lists a doubt.", "r²SCAN+rVV10": 1.34, "HSE06-D3(BJ)": 1.39, "rev-vdW-DF2": 1.24, "RPBE": 2.02}, {"member": "α-cristobalite SiO₂(101) with 4.9 single silanols per nm²", "note": "Its own record lists a doubt.", "r²SCAN+rVV10": 1.2, "HSE06-D3(BJ)": 1.27, "rev-vdW-DF2": 1.11, "RPBE": 1.69, "ωB97M-V on a cluster": 1.31}, {"member": "β-Si₃N₄(0001) with 6.0 NH₂ and 6.0 NH per nm²", "note": "Its own record lists a doubt.", "r²SCAN+rVV10": 1.18, "CCSD(T) on a cluster": 1.32, "HSE06-D3(BJ)": 1.18, "rev-vdW-DF2": 1.11, "RPBE": 1.77, "ωB97M-V on a cluster": 1.27}], "agreement": {"margin": 0.03, "all methods but CCSD(T) on a cluster and RPBE and ωB97M-V on a cluster": {"on_each_member's_sign": {"agree": 5, "disagree": 0}, "on_each_pair's_order": {"agree": 9, "disagree": 0, "too_close_to_tell": 1}}, "all methods": {"on_each_member's_sign": {"agree": 5, "disagree": 0}, "on_each_pair's_order": {"agree": 6, "disagree": 4}}, "HSE06-D3(BJ) against r²SCAN+rVV10": {"on_each_member's_sign": {"agree": 5, "disagree": 0}, "on_each_pair's_order": {"agree": 9, "disagree": 0, "too_close_to_tell": 1}, "mean_difference": 0.022, "mean_absolute_difference_as_percent_of_the_mean_size": 4.6, "mean_absolute_difference_in_changes_between_members_as_percent_of_their_mean_size": 28.5}, "rev-vdW-DF2 against r²SCAN+rVV10": {"on_each_member's_sign": {"agree": 5, "disagree": 0}, "on_each_pair's_order": {"agree": 9, "disagree": 0, "too_close_to_tell": 1}, "mean_difference": -0.084, "mean_absolute_difference_as_percent_of_the_mean_size": 5.9, "mean_absolute_difference_in_changes_between_members_as_percent_of_their_mean_size": 13.4}, "RPBE against r²SCAN+rVV10": {"on_each_member's_sign": {"agree": 5, "disagree": 0}, "on_each_pair's_order": {"agree": 6, "disagree": 3, "too_close_to_tell": 1}, "mean_difference": 0.364, "mean_absolute_difference_as_percent_of_the_mean_size": 32.1, "mean_absolute_difference_in_changes_between_members_as_percent_of_their_mean_size": 123.3}, "ωB97M-V on a cluster against r²SCAN+rVV10": {"on_each_member's_sign": {"agree": 4, "disagree": 0}, "on_each_pair's_order": {"agree": 5, "disagree": 0, "too_close_to_tell": 1}, "mean_difference": 0.085, "mean_absolute_difference_as_percent_of_the_mean_size": 5.9, "mean_absolute_difference_in_changes_between_members_as_percent_of_their_mean_size": 9.1}, "CCSD(T) on a cluster against r²SCAN+rVV10": {"on_each_member's_sign": {"agree": 3, "disagree": 0}, "on_each_pair's_order": {"agree": 3, "disagree": 0}, "mean_difference": 0.133, "mean_absolute_difference_as_percent_of_the_mean_size": 8.8, "mean_absolute_difference_in_changes_between_members_as_percent_of_their_mean_size": 5.6}}}, {"quantity": "the largest rise on the whole way from the reactants to the products, any desorption included, in eV", "methods_and_checks": [{"for": ["Si(100)-(2×1), with one H on each dimer atom"], "about": "Plane-wave PAW DFT on slabs in VASP 6.6.1, with no zero-point terms. A learned potential proposed the structures, r²SCAN+rVV10 converged them, and any other method is a single point on those. This sort of step hasn't been checked against measurements. Where 17 of our saddles' energies from the gas were set against experiments, mostly for small molecules on silicon and metals, r²SCAN+rVV10 was off by 0.38 eV on average (70% of their mean size), and too low in 16. On the same structures the error was 0.30 eV (55%) in rev-vdW-DF2, 0.28 eV (51%) in RPBE. These checks, and any counts of repeated searches, are from calculations in our DFT code, another code. On our DFT code's structures for 81 cases, VASP's barriers and energies differed from that code's by a mean 0.016 eV in r²SCAN+rVV10 (1.4% of their mean size), by 0.009 eV or less in HSE06-D3(BJ) and RPBE (under 1%), and by 0.031 eV in rev-vdW-DF2 (3%). In the 38 quickest of 64 cases that were repeated whole, r²SCAN+rVV10's values differed by a median 0.013 eV (1%). But three of those searches ended with another path or site, and had values up to fourfold, or 1.5 eV, apart. RPBE has no dispersion term, so can put a state that dispersion binds, as it does a large adsorbed molecule, far too high. The methods' agreement is therefore also counted without it. A value “on a cluster” is a hybrid's on the slab, corrected to the named method on a cluster that is cut from it, and so isn't independent of that hybrid's."}, {"for": ["amorphous SiO₂ with 4.1 OH per nm²", "α-cristobalite SiO₂(101) with 4.9 single silanols per nm²", "β-Si₃N₄(0001) with 6.0 NH₂ and 6.0 NH per nm²"], "about": "Plane-wave PAW DFT on slabs in VASP 6.6.1, with no zero-point terms. A learned potential proposed the structures, r²SCAN+rVV10 converged them, and any other method is a single point on those. This sort of step missed our check against measurements. Against 4 measured apparent activation energies, of silanes with silica's OH and of water with Al–CH₃, with zero-point terms added, r²SCAN+rVV10 was off by 0.27 eV on average (31% of their mean size), and too low in 2. On the same structures the error was 0.26 eV (30%) in HSE06-D3(BJ), 0.28 eV (33%) in rev-vdW-DF2, 0.48 eV (56%) in RPBE. Of 5 differences over 0.3 eV between those cases, r²SCAN+rVV10 had the right sign in 3, and was off by 0.45 eV (55%) on average. One reference was measured in supercritical CO₂, and one is our slope through two measured rates. No barrier of a metal precursor, or on a nitride, was checked. As a rough test of energies, one molecule's ligand exchanges in r²SCAN+rVV10 released this share of a whole cycle's measured heat, which includes the film's condensation: 72% for Al₂O₃. These checks, and any counts of repeated searches, are from calculations in our DFT code, another code. On our DFT code's structures for 81 cases, VASP's barriers and energies differed from that code's by a mean 0.016 eV in r²SCAN+rVV10 (1.4% of their mean size), by 0.009 eV or less in HSE06-D3(BJ) and RPBE (under 1%), and by 0.031 eV in rev-vdW-DF2 (3%). In the 38 quickest of 64 cases that were repeated whole, r²SCAN+rVV10's values differed by a median 0.013 eV (1%). But three of those searches ended with another path or site, and had values up to fourfold, or 1.5 eV, apart. RPBE has no dispersion term, so can put a state that dispersion binds, as it does a large adsorbed molecule, far too high. The methods' agreement is therefore also counted without it. A value “on a cluster” is a hybrid's on the slab, corrected to the named method on a cluster that is cut from it, and so isn't independent of that hybrid's."}, {"for": ["hydroxylated α-Al₂O₃(0001), with 15.3 bridging OH per nm²"], "about": "Plane-wave PAW DFT on slabs in VASP 6.6.1, with no zero-point terms. A learned potential proposed the structures, r²SCAN+rVV10 converged them, and any other method is a single point on those. This sort of step missed our check against measurements. Against 4 measured apparent activation energies, of silanes with silica's OH and of water with Al–CH₃, with zero-point terms added, r²SCAN+rVV10 was off by 0.27 eV on average (31% of their mean size), and too low in 2. On the same structures the error was 0.26 eV (30%) in HSE06-D3(BJ), 0.28 eV (33%) in rev-vdW-DF2, 0.48 eV (56%) in RPBE. Of 5 differences over 0.3 eV between those cases, r²SCAN+rVV10 had the right sign in 3, and was off by 0.45 eV (55%) on average. One reference was measured in supercritical CO₂, and one is our slope through two measured rates. No barrier of a metal precursor, or on a nitride, was checked. As a rough test of energies, one molecule's ligand exchanges in r²SCAN+rVV10 released this share of a whole cycle's measured heat, which includes the film's condensation: 72% for Al₂O₃. These checks, and any counts of repeated searches, are from calculations in our DFT code, another code. On our DFT code's structures for 81 cases, VASP's barriers and energies differed from that code's by a mean 0.016 eV in r²SCAN+rVV10 (1.4% of their mean size), by 0.009 eV or less in HSE06-D3(BJ) and RPBE (under 1%), and by 0.031 eV in rev-vdW-DF2 (3%). In the 38 quickest of 64 cases that were repeated whole, r²SCAN+rVV10's values differed by a median 0.013 eV (1%). But three of those searches ended with another path or site, and had values up to fourfold, or 1.5 eV, apart. RPBE has no dispersion term, so can put a state that dispersion binds, as it does a large adsorbed molecule, far too high. The methods' agreement is therefore also counted without it."}], "members": [{"member": "Si(100)-(2×1), with one H on each dimer atom", "r²SCAN+rVV10": 1.89, "CCSD(T) on a cluster": 2.04, "HSE06-D3(BJ)": 1.78, "rev-vdW-DF2": 1.76, "RPBE": 2.46, "ωB97M-V on a cluster": 1.99}, {"member": "amorphous SiO₂ with 4.1 OH per nm²", "note": "It lies at whichever site of one amorphous patch its own search chose, so a difference from another member can be that of their sites.", "r²SCAN+rVV10": 1.5, "CCSD(T) on a cluster": 1.61, "HSE06-D3(BJ)": 1.6, "rev-vdW-DF2": 1.47, "RPBE": 1.41, "ωB97M-V on a cluster": 1.54}, {"member": "hydroxylated α-Al₂O₃(0001), with 15.3 bridging OH per nm²", "note": "Its own record lists a doubt.", "r²SCAN+rVV10": 1.34, "HSE06-D3(BJ)": 1.39, "rev-vdW-DF2": 1.24, "RPBE": 2.25}, {"member": "α-cristobalite SiO₂(101) with 4.9 single silanols per nm²", "note": "Its own record lists a doubt.", "r²SCAN+rVV10": 1.2, "HSE06-D3(BJ)": 1.27, "rev-vdW-DF2": 1.11, "RPBE": 1.69, "ωB97M-V on a cluster": 1.31}, {"member": "β-Si₃N₄(0001) with 6.0 NH₂ and 6.0 NH per nm²", "note": "Its own record lists a doubt.", "r²SCAN+rVV10": 1.18, "CCSD(T) on a cluster": 1.32, "HSE06-D3(BJ)": 1.18, "rev-vdW-DF2": 1.11, "RPBE": 1.97, "ωB97M-V on a cluster": 1.27}], "agreement": {"margin": 0.03, "all methods but CCSD(T) on a cluster and RPBE and ωB97M-V on a cluster": {"on_each_member's_sign": {"agree": 5, "disagree": 0}, "on_each_pair's_order": {"agree": 9, "disagree": 0, "too_close_to_tell": 1}}, "all methods": {"on_each_member's_sign": {"agree": 5, "disagree": 0}, "on_each_pair's_order": {"agree": 6, "disagree": 4}}, "HSE06-D3(BJ) against r²SCAN+rVV10": {"on_each_member's_sign": {"agree": 5, "disagree": 0}, "on_each_pair's_order": {"agree": 9, "disagree": 0, "too_close_to_tell": 1}, "mean_difference": 0.022, "mean_absolute_difference_as_percent_of_the_mean_size": 4.6, "mean_absolute_difference_in_changes_between_members_as_percent_of_their_mean_size": 28.5}, "rev-vdW-DF2 against r²SCAN+rVV10": {"on_each_member's_sign": {"agree": 5, "disagree": 0}, "on_each_pair's_order": {"agree": 9, "disagree": 0, "too_close_to_tell": 1}, "mean_difference": -0.084, "mean_absolute_difference_as_percent_of_the_mean_size": 5.9, "mean_absolute_difference_in_changes_between_members_as_percent_of_their_mean_size": 13.4}, "RPBE against r²SCAN+rVV10": {"on_each_member's_sign": {"agree": 5, "disagree": 0}, "on_each_pair's_order": {"agree": 6, "disagree": 3, "too_close_to_tell": 1}, "mean_difference": 0.534, "mean_absolute_difference_as_percent_of_the_mean_size": 40.1, "mean_absolute_difference_in_changes_between_members_as_percent_of_their_mean_size": 133.7}, "ωB97M-V on a cluster against r²SCAN+rVV10": {"on_each_member's_sign": {"agree": 4, "disagree": 0}, "on_each_pair's_order": {"agree": 5, "disagree": 0, "too_close_to_tell": 1}, "mean_difference": 0.085, "mean_absolute_difference_as_percent_of_the_mean_size": 5.9, "mean_absolute_difference_in_changes_between_members_as_percent_of_their_mean_size": 9.1}, "CCSD(T) on a cluster against r²SCAN+rVV10": {"on_each_member's_sign": {"agree": 3, "disagree": 0}, "on_each_pair's_order": {"agree": 3, "disagree": 0}, "mean_difference": 0.133, "mean_absolute_difference_as_percent_of_the_mean_size": 8.8, "mean_absolute_difference_in_changes_between_members_as_percent_of_their_mean_size": 5.6}}}, {"quantity": "the saddle's energy from the gas, in eV", "methods_and_checks": [{"for": ["Si(100)-(2×1), with one H on each dimer atom"], "about": "Plane-wave PAW DFT on slabs in VASP 6.6.1, with no zero-point terms. A learned potential proposed the structures, r²SCAN+rVV10 converged them, and any other method is a single point on those. This sort of step hasn't been checked against measurements. Where 17 of our saddles' energies from the gas were set against experiments, mostly for small molecules on silicon and metals, r²SCAN+rVV10 was off by 0.38 eV on average (70% of their mean size), and too low in 16. On the same structures the error was 0.30 eV (55%) in rev-vdW-DF2, 0.28 eV (51%) in RPBE. These checks, and any counts of repeated searches, are from calculations in our DFT code, another code. On our DFT code's structures for 81 cases, VASP's barriers and energies differed from that code's by a mean 0.016 eV in r²SCAN+rVV10 (1.4% of their mean size), by 0.009 eV or less in HSE06-D3(BJ) and RPBE (under 1%), and by 0.031 eV in rev-vdW-DF2 (3%). In the 38 quickest of 64 cases that were repeated whole, r²SCAN+rVV10's values differed by a median 0.013 eV (1%). But three of those searches ended with another path or site, and had values up to fourfold, or 1.5 eV, apart. RPBE has no dispersion term, so can put a state that dispersion binds, as it does a large adsorbed molecule, far too high. The methods' agreement is therefore also counted without it. A value “on a cluster” is a hybrid's on the slab, corrected to the named method on a cluster that is cut from it, and so isn't independent of that hybrid's."}, {"for": ["amorphous SiO₂ with 4.1 OH per nm²", "α-cristobalite SiO₂(101) with 4.9 single silanols per nm²", "β-Si₃N₄(0001) with 6.0 NH₂ and 6.0 NH per nm²"], "about": "Plane-wave PAW DFT on slabs in VASP 6.6.1, with no zero-point terms. A learned potential proposed the structures, r²SCAN+rVV10 converged them, and any other method is a single point on those. This sort of step missed our check against measurements. Against 4 measured apparent activation energies, of silanes with silica's OH and of water with Al–CH₃, with zero-point terms added, r²SCAN+rVV10 was off by 0.27 eV on average (31% of their mean size), and too low in 2. On the same structures the error was 0.26 eV (30%) in HSE06-D3(BJ), 0.28 eV (33%) in rev-vdW-DF2, 0.48 eV (56%) in RPBE. Of 5 differences over 0.3 eV between those cases, r²SCAN+rVV10 had the right sign in 3, and was off by 0.45 eV (55%) on average. One reference was measured in supercritical CO₂, and one is our slope through two measured rates. No barrier of a metal precursor, or on a nitride, was checked. As a rough test of energies, one molecule's ligand exchanges in r²SCAN+rVV10 released this share of a whole cycle's measured heat, which includes the film's condensation: 72% for Al₂O₃. These checks, and any counts of repeated searches, are from calculations in our DFT code, another code. On our DFT code's structures for 81 cases, VASP's barriers and energies differed from that code's by a mean 0.016 eV in r²SCAN+rVV10 (1.4% of their mean size), by 0.009 eV or less in HSE06-D3(BJ) and RPBE (under 1%), and by 0.031 eV in rev-vdW-DF2 (3%). In the 38 quickest of 64 cases that were repeated whole, r²SCAN+rVV10's values differed by a median 0.013 eV (1%). But three of those searches ended with another path or site, and had values up to fourfold, or 1.5 eV, apart. RPBE has no dispersion term, so can put a state that dispersion binds, as it does a large adsorbed molecule, far too high. The methods' agreement is therefore also counted without it. A value “on a cluster” is a hybrid's on the slab, corrected to the named method on a cluster that is cut from it, and so isn't independent of that hybrid's."}, {"for": ["hydroxylated α-Al₂O₃(0001), with 15.3 bridging OH per nm²"], "about": "Plane-wave PAW DFT on slabs in VASP 6.6.1, with no zero-point terms. A learned potential proposed the structures, r²SCAN+rVV10 converged them, and any other method is a single point on those. This sort of step missed our check against measurements. Against 4 measured apparent activation energies, of silanes with silica's OH and of water with Al–CH₃, with zero-point terms added, r²SCAN+rVV10 was off by 0.27 eV on average (31% of their mean size), and too low in 2. On the same structures the error was 0.26 eV (30%) in HSE06-D3(BJ), 0.28 eV (33%) in rev-vdW-DF2, 0.48 eV (56%) in RPBE. Of 5 differences over 0.3 eV between those cases, r²SCAN+rVV10 had the right sign in 3, and was off by 0.45 eV (55%) on average. One reference was measured in supercritical CO₂, and one is our slope through two measured rates. No barrier of a metal precursor, or on a nitride, was checked. As a rough test of energies, one molecule's ligand exchanges in r²SCAN+rVV10 released this share of a whole cycle's measured heat, which includes the film's condensation: 72% for Al₂O₃. These checks, and any counts of repeated searches, are from calculations in our DFT code, another code. On our DFT code's structures for 81 cases, VASP's barriers and energies differed from that code's by a mean 0.016 eV in r²SCAN+rVV10 (1.4% of their mean size), by 0.009 eV or less in HSE06-D3(BJ) and RPBE (under 1%), and by 0.031 eV in rev-vdW-DF2 (3%). In the 38 quickest of 64 cases that were repeated whole, r²SCAN+rVV10's values differed by a median 0.013 eV (1%). But three of those searches ended with another path or site, and had values up to fourfold, or 1.5 eV, apart. RPBE has no dispersion term, so can put a state that dispersion binds, as it does a large adsorbed molecule, far too high. The methods' agreement is therefore also counted without it."}], "members": [{"member": "Si(100)-(2×1), with one H on each dimer atom", "r²SCAN+rVV10": 1.55, "CCSD(T) on a cluster": 1.63, "HSE06-D3(BJ)": 1.33, "rev-vdW-DF2": 1.39, "RPBE": 2.46, "ωB97M-V on a cluster": 1.57}, {"member": "amorphous SiO₂ with 4.1 OH per nm²", "note": "It lies at whichever site of one amorphous patch its own search chose, so a difference from another member can be that of their sites.", "r²SCAN+rVV10": 0.26, "CCSD(T) on a cluster": 0.33, "HSE06-D3(BJ)": 0.29, "rev-vdW-DF2": 0.25, "RPBE": 1.41, "ωB97M-V on a cluster": 0.25}, {"member": "hydroxylated α-Al₂O₃(0001), with 15.3 bridging OH per nm²", "note": "Its own record lists a doubt.", "r²SCAN+rVV10": 0.52, "HSE06-D3(BJ)": 0.49, "rev-vdW-DF2": 0.48, "RPBE": 2.25}, {"member": "α-cristobalite SiO₂(101) with 4.9 single silanols per nm²", "note": "Its own record lists a doubt.", "r²SCAN+rVV10": 0.22, "HSE06-D3(BJ)": 0.27, "rev-vdW-DF2": 0.19, "RPBE": 1.58, "ωB97M-V on a cluster": 0.32}, {"member": "β-Si₃N₄(0001) with 6.0 NH₂ and 6.0 NH per nm²", "note": "Its own record lists a doubt.", "r²SCAN+rVV10": 0.59, "CCSD(T) on a cluster": 0.73, "HSE06-D3(BJ)": 0.57, "rev-vdW-DF2": 0.58, "RPBE": 1.97, "ωB97M-V on a cluster": 0.68}], "agreement": {"margin": 0.03, "all methods but CCSD(T) on a cluster and RPBE and ωB97M-V on a cluster": {"on_each_member's_sign": {"agree": 5, "disagree": 0}, "on_each_pair's_order": {"agree": 9, "disagree": 0, "too_close_to_tell": 1}}, "all methods": {"on_each_member's_sign": {"agree": 5, "disagree": 0}, "on_each_pair's_order": {"agree": 8, "disagree": 2}}, "HSE06-D3(BJ) against r²SCAN+rVV10": {"on_each_member's_sign": {"agree": 5, "disagree": 0}, "on_each_pair's_order": {"agree": 9, "disagree": 0, "too_close_to_tell": 1}, "mean_difference": -0.038, "mean_absolute_difference_as_percent_of_the_mean_size": 11.1, "mean_absolute_difference_in_changes_between_members_as_percent_of_their_mean_size": 20.1}, "rev-vdW-DF2 against r²SCAN+rVV10": {"on_each_member's_sign": {"agree": 5, "disagree": 0}, "on_each_pair's_order": {"agree": 10, "disagree": 0}, "mean_difference": -0.05, "mean_absolute_difference_as_percent_of_the_mean_size": 8.0, "mean_absolute_difference_in_changes_between_members_as_percent_of_their_mean_size": 11.0}, "RPBE against r²SCAN+rVV10": {"on_each_member's_sign": {"agree": 5, "disagree": 0}, "on_each_pair's_order": {"agree": 8, "disagree": 2}, "mean_difference": 1.31, "mean_absolute_difference_as_percent_of_the_mean_size": 208.0, "mean_absolute_difference_in_changes_between_members_as_percent_of_their_mean_size": 62.5}, "ωB97M-V on a cluster against r²SCAN+rVV10": {"on_each_member's_sign": {"agree": 4, "disagree": 0}, "on_each_pair's_order": {"agree": 5, "disagree": 1}, "mean_difference": 0.05, "mean_absolute_difference_as_percent_of_the_mean_size": 8.4, "mean_absolute_difference_in_changes_between_members_as_percent_of_their_mean_size": 9.3}, "CCSD(T) on a cluster against r²SCAN+rVV10": {"on_each_member's_sign": {"agree": 3, "disagree": 0}, "on_each_pair's_order": {"agree": 3, "disagree": 0}, "mean_difference": 0.0967, "mean_absolute_difference_as_percent_of_the_mean_size": 12.1, "mean_absolute_difference_in_changes_between_members_as_percent_of_their_mean_size": 5.4}}}, {"quantity": "the adsorption energy, in eV", "methods_and_checks": [{"for": ["Si(100)-(2×1), with one H on each dimer atom"], "about": "Plane-wave PAW DFT on slabs in VASP 6.6.1, with no zero-point terms. A learned potential proposed the structures, r²SCAN+rVV10 converged them, and any other method is a single point on those. This sort of step hasn't been checked against measurements. Where 17 of our saddles' energies from the gas were set against experiments, mostly for small molecules on silicon and metals, r²SCAN+rVV10 was off by 0.38 eV on average (70% of their mean size), and too low in 16. On the same structures the error was 0.30 eV (55%) in rev-vdW-DF2, 0.28 eV (51%) in RPBE. These checks, and any counts of repeated searches, are from calculations in our DFT code, another code. On our DFT code's structures for 81 cases, VASP's barriers and energies differed from that code's by a mean 0.016 eV in r²SCAN+rVV10 (1.4% of their mean size), by 0.009 eV or less in HSE06-D3(BJ) and RPBE (under 1%), and by 0.031 eV in rev-vdW-DF2 (3%). In the 38 quickest of 64 cases that were repeated whole, r²SCAN+rVV10's values differed by a median 0.013 eV (1%). But three of those searches ended with another path or site, and had values up to fourfold, or 1.5 eV, apart. RPBE has no dispersion term, so can put a state that dispersion binds, as it does a large adsorbed molecule, far too high. The methods' agreement is therefore also counted without it. A value “on a cluster” is a hybrid's on the slab, corrected to the named method on a cluster that is cut from it, and so isn't independent of that hybrid's."}, {"for": ["amorphous SiO₂ with 4.1 OH per nm²", "α-cristobalite SiO₂(101) with 4.9 single silanols per nm²", "β-Si₃N₄(0001) with 6.0 NH₂ and 6.0 NH per nm²"], "about": "Plane-wave PAW DFT on slabs in VASP 6.6.1, with no zero-point terms. A learned potential proposed the structures, r²SCAN+rVV10 converged them, and any other method is a single point on those. This sort of step missed our check against measurements. Against 4 measured apparent activation energies, of silanes with silica's OH and of water with Al–CH₃, with zero-point terms added, r²SCAN+rVV10 was off by 0.27 eV on average (31% of their mean size), and too low in 2. On the same structures the error was 0.26 eV (30%) in HSE06-D3(BJ), 0.28 eV (33%) in rev-vdW-DF2, 0.48 eV (56%) in RPBE. Of 5 differences over 0.3 eV between those cases, r²SCAN+rVV10 had the right sign in 3, and was off by 0.45 eV (55%) on average. One reference was measured in supercritical CO₂, and one is our slope through two measured rates. No barrier of a metal precursor, or on a nitride, was checked. As a rough test of energies, one molecule's ligand exchanges in r²SCAN+rVV10 released this share of a whole cycle's measured heat, which includes the film's condensation: 72% for Al₂O₃. These checks, and any counts of repeated searches, are from calculations in our DFT code, another code. On our DFT code's structures for 81 cases, VASP's barriers and energies differed from that code's by a mean 0.016 eV in r²SCAN+rVV10 (1.4% of their mean size), by 0.009 eV or less in HSE06-D3(BJ) and RPBE (under 1%), and by 0.031 eV in rev-vdW-DF2 (3%). In the 38 quickest of 64 cases that were repeated whole, r²SCAN+rVV10's values differed by a median 0.013 eV (1%). But three of those searches ended with another path or site, and had values up to fourfold, or 1.5 eV, apart. RPBE has no dispersion term, so can put a state that dispersion binds, as it does a large adsorbed molecule, far too high. The methods' agreement is therefore also counted without it. A value “on a cluster” is a hybrid's on the slab, corrected to the named method on a cluster that is cut from it, and so isn't independent of that hybrid's."}, {"for": ["hydroxylated α-Al₂O₃(0001), with 15.3 bridging OH per nm²"], "about": "Plane-wave PAW DFT on slabs in VASP 6.6.1, with no zero-point terms. A learned potential proposed the structures, r²SCAN+rVV10 converged them, and any other method is a single point on those. This sort of step missed our check against measurements. Against 4 measured apparent activation energies, of silanes with silica's OH and of water with Al–CH₃, with zero-point terms added, r²SCAN+rVV10 was off by 0.27 eV on average (31% of their mean size), and too low in 2. On the same structures the error was 0.26 eV (30%) in HSE06-D3(BJ), 0.28 eV (33%) in rev-vdW-DF2, 0.48 eV (56%) in RPBE. Of 5 differences over 0.3 eV between those cases, r²SCAN+rVV10 had the right sign in 3, and was off by 0.45 eV (55%) on average. One reference was measured in supercritical CO₂, and one is our slope through two measured rates. No barrier of a metal precursor, or on a nitride, was checked. As a rough test of energies, one molecule's ligand exchanges in r²SCAN+rVV10 released this share of a whole cycle's measured heat, which includes the film's condensation: 72% for Al₂O₃. These checks, and any counts of repeated searches, are from calculations in our DFT code, another code. On our DFT code's structures for 81 cases, VASP's barriers and energies differed from that code's by a mean 0.016 eV in r²SCAN+rVV10 (1.4% of their mean size), by 0.009 eV or less in HSE06-D3(BJ) and RPBE (under 1%), and by 0.031 eV in rev-vdW-DF2 (3%). In the 38 quickest of 64 cases that were repeated whole, r²SCAN+rVV10's values differed by a median 0.013 eV (1%). But three of those searches ended with another path or site, and had values up to fourfold, or 1.5 eV, apart. RPBE has no dispersion term, so can put a state that dispersion binds, as it does a large adsorbed molecule, far too high. The methods' agreement is therefore also counted without it."}], "members": [{"member": "Si(100)-(2×1), with one H on each dimer atom", "r²SCAN+rVV10": -0.34, "CCSD(T) on a cluster": -0.41, "HSE06-D3(BJ)": -0.45, "rev-vdW-DF2": -0.37, "RPBE": 0.28, "ωB97M-V on a cluster": -0.41}, {"member": "amorphous SiO₂ with 4.1 OH per nm²", "note": "It lies at whichever site of one amorphous patch its own search chose, so a difference from another member can be that of their sites.", "r²SCAN+rVV10": -1.25, "CCSD(T) on a cluster": -1.29, "HSE06-D3(BJ)": -1.3, "rev-vdW-DF2": -1.22, "RPBE": 0.14, "ωB97M-V on a cluster": -1.29}, {"member": "hydroxylated α-Al₂O₃(0001), with 15.3 bridging OH per nm²", "note": "Its own record lists a doubt.", "r²SCAN+rVV10": -0.82, "HSE06-D3(BJ)": -0.9, "rev-vdW-DF2": -0.76, "RPBE": 0.22}, {"member": "α-cristobalite SiO₂(101) with 4.9 single silanols per nm²", "note": "Its own record lists a doubt.", "r²SCAN+rVV10": -0.97, "HSE06-D3(BJ)": -1.0, "rev-vdW-DF2": -0.92, "RPBE": -0.11, "ωB97M-V on a cluster": -0.99}, {"member": "β-Si₃N₄(0001) with 6.0 NH₂ and 6.0 NH per nm²", "note": "Its own record lists a doubt.", "r²SCAN+rVV10": -0.58, "CCSD(T) on a cluster": -0.59, "HSE06-D3(BJ)": -0.62, "rev-vdW-DF2": -0.53, "RPBE": 0.2, "ωB97M-V on a cluster": -0.59}], "agreement": {"margin": 0.03, "all methods but CCSD(T) on a cluster and RPBE and ωB97M-V on a cluster": {"on_each_member's_sign": {"agree": 5, "disagree": 0}, "on_each_pair's_order": {"agree": 10, "disagree": 0}}, "all methods": {"on_each_member's_sign": {"agree": 1, "disagree": 4}, "on_each_pair's_order": {"agree": 8, "disagree": 1, "too_close_to_tell": 1}}, "HSE06-D3(BJ) against r²SCAN+rVV10": {"on_each_member's_sign": {"agree": 5, "disagree": 0}, "on_each_pair's_order": {"agree": 10, "disagree": 0}, "mean_difference": -0.062, "mean_absolute_difference_as_percent_of_the_mean_size": 7.8, "mean_absolute_difference_in_changes_between_members_as_percent_of_their_mean_size": 9.0}, "rev-vdW-DF2 against r²SCAN+rVV10": {"on_each_member's_sign": {"agree": 5, "disagree": 0}, "on_each_pair's_order": {"agree": 10, "disagree": 0}, "mean_difference": 0.032, "mean_absolute_difference_as_percent_of_the_mean_size": 5.6, "mean_absolute_difference_in_changes_between_members_as_percent_of_their_mean_size": 9.0}, "RPBE against r²SCAN+rVV10": {"on_each_member's_sign": {"agree": 1, "disagree": 4}, "on_each_pair's_order": {"agree": 8, "disagree": 1, "too_close_to_tell": 1}, "mean_difference": 0.938, "mean_absolute_difference_as_percent_of_the_mean_size": 118.4, "mean_absolute_difference_in_changes_between_members_as_percent_of_their_mean_size": 81.4}, "ωB97M-V on a cluster against r²SCAN+rVV10": {"on_each_member's_sign": {"agree": 4, "disagree": 0}, "on_each_pair's_order": {"agree": 6, "disagree": 0}, "mean_difference": -0.035, "mean_absolute_difference_as_percent_of_the_mean_size": 4.5, "mean_absolute_difference_in_changes_between_members_as_percent_of_their_mean_size": 6.4}, "CCSD(T) on a cluster against r²SCAN+rVV10": {"on_each_member's_sign": {"agree": 3, "disagree": 0}, "on_each_pair's_order": {"agree": 3, "disagree": 0}, "mean_difference": -0.04, "mean_absolute_difference_as_percent_of_the_mean_size": 5.5, "mean_absolute_difference_in_changes_between_members_as_percent_of_their_mean_size": 6.6}}}, {"quantity": "the reaction energy, in eV"}]}